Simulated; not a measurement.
{"formula": "La4SbP2O", "space_group": "Cmcm", "property": "plasma frequency and Fermi velocity", "method": {"name": "r²SCAN+rVV10", "program": "The DFT code and BoltzTraP2 26.3.1", "known_error": "In our tests on 28 metals, its plasma frequencies missed the measured ones by 13% in the median and were mostly too high, most of all in the magnets Fe and FeSn, at 1.7 and 2.6 times the measured."}, "notes": ["BoltzTraP2 interpolated the bands from 258 irreducible k-points. The sums over the Fermi surface are at 300 K, without spin–orbit coupling. The plasma frequency is Drude's, unscreened. All electrons are taken to have one mean free path λ, which isn't calculated. Correlations that make electrons heavier are left out."], "values": {"plasma_frequency_eV": 2.07, "rms_fermi_velocity_1e5_m_per_s": 3.26, "resistivity_times_mean_free_path_1e-16_ohm_m2": 39.6, "lowest_plasma_frequency_eV": 0.9, "highest_plasma_frequency_eV": 2.7, "resistivity_times_mean_free_path_along_best_axis_1e-16_ohm_m2": 24.1, "resistivity_times_mean_free_path_along_worst_axis_1e-16_ohm_m2": 183}, "structure": {"cell": {"a": 4.281, "b": 14.099, "c": 14.713}, "sites": [["La", "4a", 0, 0, 0], ["La", "4c", 0, 0.4247, 0.25], ["La", "8f", 0, 0.2639, 0.6223], ["Sb", "4c", 0, 0.1053, 0.25], ["P", "8f", 0, 0.366, 0.0561], ["O", "4c", 0, 0.8377, 0.25]], "relaxed_in": "r²SCAN+rVV10", "starting_structure": "a calculated one from the Alexandria database"}, "ground_state": {"method": "r²SCAN+rVV10", "program": "dft", "energy_above_hull_meV_per_atom": 24, "magnetic_order": "none"}, "notes_on_the_results": {"notes": ["The plasma frequency is 2.70 eV along a, 2.19 along b and 0.90 along c, with a root mean square of 2.07. On their own k-mesh, these sums have 0.43 states per eV and atom at the Fermi level.", "The resistivity times λ is 24.1 × 10⁻¹⁶ Ω m² along a, 34.7 along b and 183 along c, with a harmonic mean of 39.6."]}, "run_times": {"this_property": ["r²SCAN+rVV10 single point with band energies, 5 runs (16 atoms, 96 k-points): from 20 s (bands at 50 k-points) to 46 s (bands at 320 k-points) on 16 vCPUs (AMD EPYC), summing to 2.9 min.", "BoltzTraP2, band interpolation and Boltzmann transport, 3 runs (16 atoms, 4 bands): from 2 s (96 irreducible k-points) to 3 s (258 irreducible k-points) on 4 vCPUs, summing to 8 s.", "Together these used 46 vCPU-minutes."]}}